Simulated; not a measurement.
{"formula": "AuSn4", "space_group": "Ccce", "property": "lattice thermal conductivity", "of": {"temperature_K": 600}, "method": {"name": "the phonons' Boltzmann equation with three-phonon, four-phonon and isotope scattering but none by electrons, and wave-like tunnelling between branches, on forces from r²SCAN", "program": "The DFT code, phono3py 4.13 and FourPhonon 1.3, with our own scripts for the force constants", "known_error": "In our tests near 300 K, some in PBEsol, crystals that were too anharmonic for this method or had imaginary modes came out at 0.3 to 4 times the measured value."}, "notes": ["In r²SCAN the crystal has no gap, or one of under 0.1 eV. Heat that electrons carry, which is most of a good metal's, is left out, and so is their scattering of phonons. In our test, InAs, InSb and black phosphorus, whose calculated gaps are under 0.1 eV, came within 13% of their measured conductivities. Cu, TiC and θ-TaN came within 15% of the lattice's part in published calculations that have that scattering, but W was 4 times as high. Al was about 2 to 3.5 times as high as published even without it. TiN, HfN, TaC and NbC, which were checked for their high values, were 4 to 9 times as high as published lattice parts.", "The supercells' electrons are smeared by 0.2 eV, which weakens any anomaly that comes from the Fermi surface.", "Wavevectors q are in the reciprocal axes of the conventional cell.", "The values leave out spin–orbit coupling.", "The remaining notes are on the crystal's structure and ground state.", "r²SCAN puts grey tin, the reference for Sn, about 0.1 eV per atom too far below white tin, the metal (against the real difference in Mehl et al., arXiv:2010.07168). So a metal's formation energy can be about 0.1 eV too high for each Sn atom, as our fit to measured intermetallics also finds, with a wide scatter. That changes its energy above the hull only where elemental Sn is a competing phase."], "caution": "Some of these results are doubtful; see the notes after them.", "values": {"conductivity_W_per_m_K": null}, "structure": {"origin_choice": 2, "cell": {"a": 6.577, "b": 11.853, "c": 6.538}, "sites": [["Au", "4a", 0, 0.25, 0.25], ["Sn", "16i", 0.1647, 0.1194, 0.5852]], "relaxed_in": "r²SCAN", "starting_structure": "a measured one from the Crystallography Open Database"}, "ground_state": {"method": "r²SCAN", "program": "dft", "energy_above_hull_meV_per_atom": 85, "magnetic_order": "none"}, "notes_on_the_results": {"notes": ["The conductivity isn't settled, since in displacements as large as thermal motion's at 600 K the cubic forces are 43.9% of the harmonic ones, and we trust force constants of the lattice at rest only up to 30%. The fitted force constants give no imaginary phonon.", "Its phonons' widths are on average 13.2% of their frequencies, where we trust this perturbation theory only up to 8%. The solution itself came to 0.46 W/(m K), as a mean over directions. That and the figures below may be far off, and count as no values. In our tests, crystals that were too anharmonic mostly came out at 0.4 to 0.9 times their measured conductivities, but CuI at 4 times. The force constants were fitted to the forces in 128 randomly displaced supercells, without the long-range forces of Born charges, which need a gap.", "By direction, the solution came to 0.52 W/(m K) along a, 0.39 along b and 0.48 along c.", "The heat capacity is 1.62 MJ/(m³ K). In displacements as large as classical thermal motion's, the cubic forces are 44% of the harmonic ones. The strongest bonds set that figure, which says little of a loosely held atom. Over all the modes, most of which carry little heat, the phonons' widths are on average 13.2% of their frequencies. Four-phonon collisions make 30% of the scattering of those that carry the heat.", "Half of the heat is carried by phonons below 21 cm⁻¹, and nine tenths below 68, in a spectrum that reaches 135. Half is carried by free paths of over 8.7 nm, in modes that hold 0.69% of the heat capacity. Half is carried by phonons that are faster than 1.3 km/s, and half by those that live longer than 5.9 ps. These medians follow whichever modes still carry the heat, so more scattering can raise them.", "By frequency, 45% of the heat is carried below 20 cm⁻¹, and from there, in steps of 10 cm⁻¹, the shares are 27, 10, 5, 2, 2, 2, 3 and 2%, with 3% above 100. By branch, counted from the lowest at each wavevector, the first 6 carry 28, 31, 19, 2, 2 and 2%, and the other 24 together 16%.", "These are the 8 modes with the largest shares of the heat on this mesh of 810 wavevectors, each with its number of equivalent wavevectors, its frequency, speed and lifetime, and their joint share: branch 3 at q = (1/9, 0, 0), ×2, 18 cm⁻¹, 3.0 km/s, 18 ps, 4.1%; branch 2 at q = (1/9, 0, 1/9), ×4, 14 cm⁻¹, 1.6 km/s, 33 ps, 3.5%; branch 3 at q = (0, 1/5, 0), ×2, 17 cm⁻¹, 3.0 km/s, 16 ps, 3.4%; branch 3 at q = (0, 0, 1/9), ×2, 18 cm⁻¹, 3.1 km/s, 15 ps, 3.4%; branch 2 at q = (1/9, 1/5, 1/9), ×8, 15 cm⁻¹, 1.4 km/s, 18 ps, 2.8%; branch 2 at q = (0, 1/5, 1/9), ×4, 12 cm⁻¹, 1.5 km/s, 25 ps, 2.3%; branch 1 at q = (1/9, 1/5, 1/9), ×8, 14 cm⁻¹, 1.4 km/s, 14 ps, 2.1%; branch 3 at q = (1/9, 1/5, 0), ×4, 23 cm⁻¹, 2.6 km/s, 7.4 ps, 2.1%. The modes nearest Γ also stand for the longer waves that the mesh misses, so their shares, and those of the lowest frequencies, depend on the mesh. The four-phonon rates are sampled at random, so the lifetime and share of a mode that is scattered mostly that way can be far off.", "It would be 31% higher without four-phonon scattering, the same with one isotope of each element, and the same by relaxation times, which treat every collision as resisting the flow. Tunnelling between modes gives 33% of it, or 0.15 W/(m K), which is left out of the shares of the heat above. Tunnelling isn't calculated again for any figure in grains, with one isotope or without four-phonon scattering. Our own correction for the longest sound waves, which phono3py's mesh samples poorly, gives 10% of the conductivity. In grains of 100 nm, whose walls scatter every phonon, it is 0.41 W/(m K), or 89% as much.", "At 600 K its phonons are strongly damped. Heat then also shifts their frequencies, which is left out, and can change the value by a third or more.", "A separate calculation of its harmonic spectrum, by frozen waves, found no imaginary mode at its own wavevectors.", "The remaining notes are on the crystal's structure and ground state.", "The crystal's relaxation began in space group Aea2 with 10 atoms in the primitive cell, and ended within 0.03 Å of the higher symmetry of space group Ccce."]}, "run_times": {"this_property": ["Drawing of randomly displaced supercells: 1 s on 4 vCPUs (AMD EPYC).", "r²SCAN single point, 132 runs: from 17 s (30 atoms, 24 k-points) to 2.3 min (40 atoms, 48 k-points) on 16 vCPUs, summing to 2.4 h.", "phono3py and FourPhonon, phonon Boltzmann transport with three-phonon scattering and randomly sampled four-phonon processes, after a fit of force constants to given forces (10 atoms, 810 three-phonon q-points): 2.3 min on 16 vCPUs (Intel Xeon).", "Together these used 39 vCPU-hours."]}}